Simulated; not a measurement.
{"series": "The hops that limit the travel of guests with a vacancy of Al in wurtzite AlN, at the charge -2", "what_changes": "the guest", "about": "These values are gathered from the members' own records, and the series may have further members that aren't given here. A pair of members is compared in the methods that have both. The methods disagree on it if two put it in opposite orders, each by more than any stated margin, and it's otherwise too close to tell if one is within that margin. Signs are counted likewise. A percentage is null where the mean size is within the margin. Agreement between methods doesn't show that they're right.", "quantities": [{"quantity": "the migration volume, in Å³", "methods_and_checks": ["Plane-wave PAW DFT, from supercells' stresses, with each method on its own lattice. This kind missed its check against measurements. The main methods missed five measured migration volumes, all small, by 93% of their mean size on average. Only one was in a host with a gap, germanium, where r²SCAN has the right sign but over twice the size. No saddle's anisotropy was checked. A migration volume can depend on the supercell's size, mostly in oxides and Ge. In r²SCAN a larger supercell changed 13 of 77 migration volumes by over 10% and 0.5 Å³, with a median of 19% among those. Ten of them were among the 32 in oxides, and two among the five in Ge."], "members": [{"member": "Ge on a site of Al paired with a vacancy of Al", "note": "The atom that moves most is Al.", "r²SCAN": -1.4, "HSE06": -1.6, "PBEsol": -1.7}, {"member": "Hf on a site of Al paired with a vacancy of Al", "note": "The atom that moves most is Al.", "r²SCAN": 3.3, "HSE06": 3.3, "PBEsol": 3.1}, {"member": "Si on a site of Al paired with a vacancy of Al", "note": "The atom that moves most is Si.", "r²SCAN": -4.0, "HSE06": -4.6, "PBEsol": -4.5}, {"member": "Sn on a site of Al paired with a vacancy of Al", "note": "The atom that moves most is Al.", "r²SCAN": 0.4, "HSE06": 0.1, "PBEsol": -0.3}, {"member": "Zr on a site of Al paired with a vacancy of Al", "note": "The atom that moves most is Al.", "r²SCAN": 2.8, "HSE06": 2.7, "PBEsol": 2.4}], "agreement": {"margin": 0.7, "all methods": {"on_each_member's_sign": {"agree": 4, "disagree": 0, "too_close_to_tell": 1}, "on_each_pair's_order": {"agree": 9, "disagree": 0, "too_close_to_tell": 1}}, "HSE06 against r²SCAN": {"on_each_member's_sign": {"agree": 4, "disagree": 0, "too_close_to_tell": 1}, "on_each_pair's_order": {"agree": 9, "disagree": 0, "too_close_to_tell": 1}, "mean_difference": -0.24, "mean_absolute_difference_as_percent_of_the_mean_size": 10.1, "mean_absolute_difference_in_changes_between_members_as_percent_of_their_mean_size": 7.4}, "PBEsol against r²SCAN": {"on_each_member's_sign": {"agree": 4, "disagree": 0, "too_close_to_tell": 1}, "on_each_pair's_order": {"agree": 9, "disagree": 0, "too_close_to_tell": 1}, "mean_difference": -0.42, "mean_absolute_difference_as_percent_of_the_mean_size": 17.6, "mean_absolute_difference_in_changes_between_members_as_percent_of_their_mean_size": 6.4}}}]}